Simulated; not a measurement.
{"formula": "Mg2C3", "space_group": "C2/m", "property": "point defect", "of": {"defect": "interstitial H"}, "method": {"name": "HSE06 supercell at one k-point, with the atoms held where r²SCAN left them after a search in PBEsol, and corrected for its size", "program": "VASP 6.6.1, with our DFT code for the band gap and the permittivities, and pydefect 0.10.1 for the correction", "known_error": "This sort of defect wasn't checked systematically, but donors' levels deeper than 0.1 eV were 0.3 eV from measured ones on average, and anion vacancies' 0.5 eV."}, "notes": ["Charges from +1 to −1 were calculated, in a supercell of 80 atoms whose images lie 9.6 Å apart. There, at one mean-value k-point, away from Γ, VASP relaxed 13 defect structures with PBEsol, and then, with r²SCAN, the best at each charge that the defect held. A relaxation stops, often at its first step in the second functional, once it is predicted to gain under 4 meV more in the first or 8 meV in the second, and that gain is counted. One that runs out of steps may have up to 50 meV left. The size correction (after Kumagai and Oba) uses a static permittivity of 13 to 20 by axis.", "Only its likeliest places were calculated, so a lower one may have been missed. Only the nearest neighbours are listed, so longer bonds may be left out.", "The remaining notes are on the crystal's structure and ground state.", "The gap in r²SCAN is typically 20 to 30% too narrow, by our tests."], "caution": "Some of these results are doubtful; see the notes after them.", "structure": {"cell": {"a": 4.773, "b": 4.678, "c": 5.012, "beta": 104.31}, "sites": [["Mg", "4i", 0.3083, 0, 0.6984], ["C", "2a", 0, 0, 0], ["C", "4i", 0.1957, 0, 0.2386]], "relaxed_in": "r²SCAN", "starting_structure": "a calculated one from the Materials Cloud three-dimensional crystals database, as copied in the data set Massive Atomic Diversity"}, "values": {"host_band_gap_eV": 2.3, "stable_charges": null, "transition_levels": [{"charges": "+1/-1", "above_valence_band_eV": null, "below_conduction_band_eV": null}]}, "ground_state": {"method": "r²SCAN", "program": "our DFT code", "energy_above_hull_meV_per_atom": 112, "magnetic_order": "none"}, "notes_on_the_results": {"notes": ["VASP then ran HSE06 on three of the defect's structures and on the perfect cell, with the atoms held. Those are the states that were stable in r²SCAN or might become so, and the hybrid hasn't tested any other charge. The valence-band top is the perfect cell's highest level, moved by r²SCAN's step from its k-point to the true top, and the gap of 2.3 eV is HSE06's by our DFT code.", "As the Fermi level rises through the gap, the defect's charge seems to go from +1 to −1. (+1/−1) isn't settled: at a charge of 0, the study in r²SCAN, with self-interaction taken out, traps its electron, and the hybrid binds it less than that study does, and by under 0.6 eV if at all, on a structure from that study. Whatever that state's energy, the charges +1 and −1 cross 1.61 eV above the valence-band top and 0.69 eV below the conduction-band bottom, so the donor level is at least that deep. The charge of −1 may not be stable at all, since the state at a charge of 0 may lie lower.", "Counting from the valence-band top, the study from r²SCAN's energies, in the same gap, has (+1/0) at 1.49 eV; (0/−1) unsettled at 1.79 eV. That study's energy at a charge of 0 isn't plain r²SCAN's, whose self-interaction tends to spread a carrier. The trapped electron's energy is taken from its orbital, as calculated in the same structure without that carrier. Not all of that study's levels are settled.", "At a charge of +1, it has 1 C at 1.12 Å. At a charge of −1, it has 4 Mg at 1.78 to 1.98 Å.", "With self-interaction taken out, the study in r²SCAN traps an electron 0.81 eV from the conduction-band bottom, at a charge of 0. Methods can differ by half an eV or more on such a carrier, even on one structure.", "These further numbers aren't settled. A state at a charge of 0 isn't counted, since a carrier is bound less than in r²SCAN with its self-interaction taken out. If it is counted, then by HSE06's own states, at +1, 0 and −1, the metastable (+1/0) lies 0.50 eV below the conduction-band bottom.", "The remaining notes are on the crystal's structure and ground state.", "Another structure of this formula, one from the Materials Project in space group Pnnm, lies 53 meV per atom below the crystal."]}, "run_times": {"this_property": ["Our DFT code, r²SCAN single point (5 atoms, 192 k-points): 5 s on 4 vCPUs (AMD EPYC).", "Our DFT code, HSE06 single point with band energies (5 atoms, 192 k-points, bands at 5 k-points): 20 s on 16 vCPUs (AMD EPYC).", "Our DFT code, r²SCAN single point with band energies (5 atoms, 405 k-points, bands at 4 k-points): 7 s on 4 vCPUs (AMD EPYC).", "Our DFT code, r²SCAN DFPT Γ-point phonons, permittivity and Born charges with their ground state (5 atoms, 288 k-points, further k-points of its own for the field's response): 14 s on 16 vCPUs (AMD EPYC).", "pydefect, finite-size charge corrections, 23 runs: 2 to 5 s each on 4 vCPUs, summing to 71 s.", "Its runs, timed or not, include those on the perfect crystal, and the semilocal search for the defect's structures."]}}